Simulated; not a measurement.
{"formula": "Mg2Mn3O8", "space_group": "R3m", "property": "Bader charges", "method": {"name": "r²SCAN+U (U = 1.7 eV on Mn), with Bader's analysis of the density", "program": "our DFT code", "known_error": "In our tests on over 100 crystals, our DFT code's and VASP's mean charges of an element differed by 0.01 e in the median, and by about 0.3 e at most, in perchlorates, where our DFT code's match a calculation with all the electrons."}, "notes": ["Sites are numbered by element in the order of the structure's list, and are given only where an element's atoms differ by 0.05 e or more.", "A Bader charge is not an oxidation state: in a salt it's usually smaller, and in an alloy it also counts how the atoms share the space.", "Our own script averages the atoms' charges, and gives any maximum of the density on a bond between two like atoms of a non-metal or metalloid to those atoms.", "The remaining notes are on the crystal's structure and ground state.", "In our tests on oxides, the gap in r²SCAN with a U missed measured ones by 0.5 eV on average, and was about as often too wide as too narrow.", "r²SCAN+U can choose the wrong magnetic order, or give one to a crystal that really has none."], "caution": "The crystal's structure or ground state is in some doubt; see the notes after the results.", "structure": {"cell": {"a": 5.761, "c": 14.565}, "sites": [["Mg", "3a", 0, 0, 0], ["Mg", "3a", 0, 0, 0.38], ["Mn", "9b", 0.1633, 0.8367, 0.8345], ["O", "3a", 0, 0, 0.2384], ["O", "3a", 0, 0, 0.7658], ["O", "9b", 0.1514, 0.8486, 0.0934], ["O", "9b", 0.1832, 0.8168, 0.5696]], "relaxed_in": "r²SCAN+U (U = 1.7 eV on Mn)", "starting_structure": "a calculated one from the Alexandria database"}, "values": {"mean_charges_e": {"Mg": 1.75, "Mn": 1.99, "O": -1.18}, "charges_of_unlike_sites_e": {"O1": -1.22, "O2": -1.0, "O3": -1.33, "O4": -1.09}, "mean_basin_volumes_Å3": {"Mg": 4.9, "Mn": 6.8, "O": 13.7}}, "ground_state": {"method": "r²SCAN+U", "program": "our DFT code", "energy_above_hull_meV_per_atom": 62, "magnetic_order": "ferromagnetic", "kind_of_order_is_decided_in_this_method": false}, "notes_on_the_results": {"notes": ["The remaining notes are on the crystal's structure and ground state.", "The crystal lies 62 meV per atom above another structure of this formula, one built by analogy with a form of Ca₂Pt₃O₈, in space group R-3m.", "The magnetic order is undecided, since the lowest states are too close to rank with confidence.", "The gap depends on the order: in r²SCAN+U and on the same k-points, another state, with opposed spins and no net moment, has a gap that is 0.24 eV wider."]}, "run_times": {"this_property": ["Our DFT code, r²SCAN+U single point with Bader charges (13 atoms, 400 k-points, spin-polarised): 32 s on 16 vCPUs (Intel Xeon)."]}}